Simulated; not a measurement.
{"formula": "TiSn9O20", "space_group": "C2/m", "property": "point defect", "of": {"defect": "Ti vacancy"}, "method": {"name": "r²SCAN supercell at one k-point, searched from several starting structures in PBEsol, corrected for its size, and set against HSE06's band edges", "program": "VASP 6.6.1, with our DFT code for the band edges and the permittivity, our DFT code for the search for higher spins, and pydefect 0.10.1 for the correction", "known_error": "This sort of defect wasn't checked systematically, but donors' levels deeper than 0.1 eV were 0.4 eV from measured ones on average, and anion vacancies' 0.6 eV, and localised holes were up to 0.8 eV too deep; formation energies were 0.5 eV off for Schottky and Frenkel pairs, nearly all in halides, and a like calculation of neutral oxygen vacancies was 0.8 eV off."}, "notes": ["Charges from +4 to −4 were calculated, in a supercell of 90 atoms whose images lie 10.0 Å apart. There, at one mean-value k-point, away from Γ, VASP relaxed 58 defect structures with PBEsol, and then, with r²SCAN, the best at each charge that the defect held. A relaxation stops, often at its first step in the second functional, once it is predicted to gain under 4 meV more in the first or 8 meV in the second, and that gain is counted. One that runs out of steps may have up to 50 meV left. The size correction (after Kumagai and Oba) uses a static permittivity of 12.7 to 17.0 by axis.", "At a charge of −2 or above, the vacancy's holes can bond the anions around it in many ways. So further starting structures brought those anions together, or moved one towards the empty site. The most promising new structures, if any, were also relaxed in r²SCAN, and count where it finds them clearly lower. A still lower one isn't ruled out.", "But for a few atoms, the crystal's cell is nearly 5 copies of a smaller one. The smaller cell's bands and phonon branches are folded into this one's zone, so a gap may be direct, or a state or mode lie at Γ, only by that folding.", "O₂ is taken as no richer than at 1000 K and 1 bar, and all else is at 0 K.", "The remaining notes are on the crystal's structure and ground state.", "The gap in r²SCAN is typically 20 to 30% too narrow, by our tests."], "structure": {"cell": {"a": 14.379, "b": 6.705, "c": 7.425, "beta": 92.48}, "sites": [["Ti", "2a", 0, 0, 0], ["Sn", "2c", 0, 0, 0.5], ["Sn", "4i", 0.1976, 0, 0.1988], ["Sn", "4i", 0.1994, 0, 0.7015], ["Sn", "4i", 0.3992, 0, 0.4013], ["Sn", "4i", 0.4012, 0, 0.9022], ["O", "4g", 0, 0.2987, 0], ["O", "4i", 0.0565, 0, 0.2469], ["O", "4i", 0.1329, 0, 0.9428], ["O", "4i", 0.2599, 0, 0.4554], ["O", "4i", 0.338, 0, 0.1451], ["O", "4i", 0.4618, 0, 0.6567], ["O", "8j", 0.1009, 0.1946, 0.5952], ["O", "8j", 0.1999, 0.3056, 0.1976]], "relaxed_in": "r²SCAN", "starting_structure": "a calculated one from the Materials Project"}, "values": {"host_band_gap_eV": 3.27, "stable_charges": null, "transition_levels": [{"charges": "+4/+3", "above_valence_band_eV": null, "below_conduction_band_eV": null}, {"charges": "+3/+1", "above_valence_band_eV": 0.98, "below_conduction_band_eV": 2.29}, {"charges": "+1/0", "above_valence_band_eV": 1.35, "below_conduction_band_eV": 1.92}, {"charges": "0/-3", "above_valence_band_eV": null, "below_conduction_band_eV": null}, {"charges": "-3/-4", "above_valence_band_eV": 2.46, "below_conduction_band_eV": 0.81, "kind": "hole localised at the defect"}], "formation_energy_with_fermi_level_at_valence_band_top_eV": {"+4": null, "+3": 5.39, "+2": null, "+1": 7.36, "0": 8.71, "-1": null, "-3": null, "-4": null}, "formation_energy_with_fermi_level_in_mid_gap_eV": null, "growth_for_these_energies": {"favours_the_defect": "most", "chemical_potentials_from_elements_at_0_K_eV": {"Ti": -7.78}, "in_equilibrium_with": ["the phases into which the crystal would decompose, in its place", "O₂ gas at 1000 K and 1 bar", "solid TiO₂ from the Materials Project"]}, "opposite_growth": {"chemical_potentials_from_elements_at_0_K_eV": {"Ti": -4.37}, "in_equilibrium_with": ["the phases into which the crystal would decompose, in its place", "elemental Sn", "solid SnO₂ from the Materials Project", "solid TiO₂ from the Materials Project"], "adds_to_formation_energy_eV": 3.41}, "unpaired_electrons": {"+4": 2, "+3": 1, "+1": null, "0": null, "-3": null, "-4": null}}, "ground_state": {"method": "r²SCAN", "program": "our DFT code", "energy_above_hull_meV_per_atom": 11, "magnetic_order": "none"}, "notes_on_the_results": {"notes": ["Aligned by the mean electrostatic potential, HSE06's valence-band top lies 0.87 eV below r²SCAN's, and its conduction-band bottom 0.17 eV above r²SCAN's, whose gap is 2.23 eV with the supercell's settings. These values leave out spin–orbit coupling, which hardly changes the ground state's gap. Unless it is said below, a deep level stays put while those edges move, so its depth changes by that edge's shift.", "The level (+3/+1) takes more than one electron at once, but a charge between may be stable, so a negative U isn't shown. The level (0/−3) isn't settled, since if the localised hole comes out too deep, it comes out too near the valence band. The crossing (0/−4) doesn't depend on that, and lies 1.99 eV above the valence-band top. At the level (−3/−4) the hole is localised on a single O (one with 2 Sn neighbours). Its energy is taken from the orbital that it empties, in the distorted cell with that orbital filled, since r²SCAN would spread it out, and moves with the valence-band top from r²SCAN to HSE06.", "At a charge of −4, its 6 nearest O (at first 1.97 to 2.00 Å away) move about 0.2 Å outwards. At a charge of 0, one O atom nearby moves 1.9 Å, into the empty site, and then has 2 O at 1.44 to 1.52 Å. At a charge of +1, with one unpaired electron and 72% of the atoms' spin on two O, one O atom nearby moves 2.6 Å, into the empty site, and then has 2 O at 1.43 Å. At a charge of +3, with one unpaired electron and 81% of the atoms' spin on two O, one O atom nearby moves 1.9 Å, into the empty site, and then has 2 O at 1.45 Å, while one other O atom moves 1.2 Å, and 5 atoms have between them formed 3 O–O bonds of 1.36 to 1.46 Å. At a charge of +4, with two unpaired electrons and 79% of the atoms' spin on four O, one O atom nearby moves 1.9 Å, into the empty site, and then has 2 O at 1.35 to 1.41 Å, while one other O atom moves 1.3 Å, and 5 atoms have between them formed 3 O–O bonds of 1.35 to 1.41 Å. At a charge of −3 the defect has the localised hole. 82% of its orbital is on one O, with 8% on another O nearby. The first O's 2 bonds to Sn, of 1.94 Å, lengthen by 0.10 Å. The O moves 0.27 Å relative to those neighbours.", "These energies put the crystal 11 meV per atom above its competing phases of other formulas, which is within the functional's error, so it is taken as level with them, which narrows the chemical potentials' range or fixes them.", "Where a closed shell's last filled and first empty orbitals lay close in energy and were at least partly localised, our DFT code relaxed it in r²SCAN both without spin and as a triplet. For the charge of +4, where they lay 0.41 eV apart, the triplet was then relaxed in VASP too, and there it lies 0.64 eV lower than the closed shell, and so takes its place. For the charge of +2, where they lay 0.08 eV apart, the triplet was then relaxed in VASP too, and there it lies 0.41 eV lower than the closed shell, and so takes its place. No state with opposed spins and no net moment was sought.", "This method gives each carrier all of its band edge's move from r²SCAN to HSE06, or none of it, though a carrier may really take a part. Carriers that several atoms near the defect share are given none, which may leave the calculated state too low at a charge of +4, +2, +1 and −2. So the energy at a charge of +4 or −2 turns on that, and isn't settled. That leaves the list of stable charges and the level (+4/+3) unsettled.", "With the Fermi level at the conduction-band bottom, Sn on Ti's site and a distant vacancy of Sn together seem to cost less, so there this vacancy may turn into such a pair. By this method a hole also traps itself in the perfect crystal, by 0.32 eV, so no more than the rest of its depth binds it to the defect.", "The size correction reaches 2.9 eV, so the energy at a charge of −4 is less sure. Each charge's spin was chosen at a k-point that splits degenerate levels, and in PBEsol unless another came close there or a triplet was run as above, so a higher one may be the true one. Only the nearest neighbours are listed, so longer bonds may be left out. In such a compound of Ti, HSE06's gap may be too wide as well as too narrow, and the levels' depths err with it. The edges' error also passes into the formation energies of charged states, and of those with a shallow or localised carrier.", "Separate calculations, on this crystal or similar ones, suggest that, at a charge of +2, +1, 0, −1, −2, −3 or −4, the vacancy may have a lower structure than this search found. So the values that this is estimated to change most aren't given, and others may be off by some tenths of an eV. The other values and notes are for the structures that were found, which may persist behind a barrier that wasn't calculated."]}, "run_times": {"this_property": ["Our DFT code, r²SCAN single point (30 atoms, 36 k-points): 18 s on 4 vCPUs (Intel Xeon).", "Our DFT code, HSE06 single point (30 atoms, 36 k-points): 89 s on 16 vCPUs (AMD EPYC).", "Our DFT code, r²SCAN single point with band energies (30 atoms, 50 k-points, bands at 4 k-points): 29 s on 4 vCPUs (Intel Xeon Platinum 8488C).", "Our DFT code, r²SCAN DFPT Γ-point phonons, permittivity and Born charges with their ground state (30 atoms, 48 k-points, further k-points of its own for the field's response): 3.4 min on 16 vCPUs (AMD EPYC).", "pydefect, finite-size charge corrections, 62 runs: 2 to 5 s each on 4 vCPUs, summing to 2.5 min.", "Our DFT code, r²SCAN relaxation of a supercell's atoms, to compare its spins, 4 runs (89 atoms, 1 k-point): from 5.1 min (4 steps) to 23 min (spin-polarised, 8 steps) on 4 vCPUs (Intel Xeon), summing to 53 min.", "Its runs, timed or not, include those on the perfect crystal, and any on an element, but not those behind its hull of competing phases."]}}